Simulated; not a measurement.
{"formula": "HfPdSn", "space_group": "F-43m", "property": "relaxed structure and ground state", "method": {"name": "rVV10", "program": "VASP 6.6.1", "in_general": "The crystal is relaxed with density functional theory in VASP, a plane-wave PAW code, using rVV10, a nonlocal van der Waals functional, with spin. DFT starts from a learned potential's guess (PET-MAD or PET-OMat) where that lies near the starting structure, and from the starting structure too where the guess goes far. A few collinear magnetic orders are tried wherever a moment survives, and the relaxation keeps the starting symmetry unless such an order lowers it. All this is at 0 K, for perfectly ordered crystals, without zero-point energy, spin–orbit coupling or a Hubbard U. VASP gives the energies, forces and stresses, and our own optimiser moves the atoms and the cell, with the stress corrected for the finite cutoff."}, "structure": {"cell": {"a": 6.406}, "sites": [["Hf", "4a", 0, 0, 0], ["Pd", "4c", 0.25, 0.25, 0.25], ["Sn", "4b", 0.5, 0.5, 0.5]], "relaxed_in": "rVV10", "starting_structure": "a measured one from the Crystallography Open Database", "before_relaxation": {"space_group": "F-43m", "cell": {"a": 6.299}, "sites": [["Hf", "4a", 0, 0, 0], ["Pd", "4c", 0.25, 0.25, 0.25], ["Sn", "4b", 0.5, 0.5, 0.5]]}}, "values": {"volume_Å3_per_atom": 21.91, "density_g_per_cm3": 10.2, "formation_energy_eV_per_atom": -0.63, "band_gap_eV": 0.38, "least_direct_gap_eV": 1.24, "magnetic_order": "none"}, "measured": ["Measured at an unlisted temperature: a = 6.299 Å (Marazza et al., Journal of the Less-Common Metals 39, 341, 1975; COD 1527754). The relaxed volume is 5.2% larger."], "notes_on_the_results": {"notes": ["Relaxed HfPdSn: space group F-43m, 3 atoms in the primitive cell, 21.91 Å³ per atom, 10.20 g/cm³", "Neighbours: Hf has 4 Pd at 2.77 Å and 6 Sn at 3.20 Å. Pd has 4 Hf at 2.77 Å and 4 Sn at 2.77 Å. Sn has 4 Pd at 2.77 Å and 6 Hf at 3.20 Å.", "Formation energy: −0.630 eV per atom, from hcp Hf (space group P6_3/mmc), fcc Pd (space group Fm-3m, ferromagnetic in rVV10, unlike the real metal) and grey Sn (space group Fd-3m).", "Magnetism: no moments survive from a start with parallel spins.", "Band gap (rVV10): 0.38 eV, indirect, from Γ to X. The least direct gap is 1.24 eV, at X."]}, "run_times": {"this_calculation": ["VASP, rVV10 single point, 3 runs (3 atoms): from 19 s (4×4×4 k-mesh, spin-polarised, light settings) to 26 s (8×8×8 k-mesh) on 16 vCPUs (AMD EPYC), summing to 69 s.", "The learned potential PET-OMat, finite-difference Hessian to precondition DFT's relaxation (3 atoms): 7 s on 4 vCPUs (AMD EPYC).", "VASP, rVV10 relaxation (3 atoms, 5×5×5 k-mesh, 3 steps): 39 s on 16 vCPUs (AMD EPYC).", "VASP, rVV10 single point with band energies (3 atoms, 7×7×7 k-mesh, bands at 78 k-points): 40 s on 16 vCPUs (AMD EPYC).", "Together these used 40 vCPU-minutes."]}}